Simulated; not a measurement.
{"formula": "ZrFe4Ga8", "space_group": "I4/mmm", "property": "relaxed structure and formation energy", "method": {"name": "r²SCAN", "program": "dft", "known_error": "On magnetic metals in our tests, it missed measured formation enthalpies by 0.08 eV per atom and volumes by 2% on average. Its competing phases and elements may have used any of our builds. Put on one zero, their energies agreed within 0.13 meV per atom in nine of ten, but about one magnetic run in fifty ended in another state."}, "notes": ["A learned potential took the relaxation's first steps, and DFT finished it. No distortion of lower symmetry was looked for, except any that an order of spins or orbitals brings, so the crystal may be unstable against one.", "The hull is built from a list of measured and predicted phases of these elements, in the same method. Most of those were relaxed by a learned potential and then loosely by DFT, which in a few left the potential's cell as it was.", "In our tests the cohesive energies of 22 transition metals missed by 0.4 eV per atom on average, and a compound carries its elements' errors in proportion.", "The states at the Fermi level are averaged over about 0.1 eV.", "A label such as Ga1 counts that element's sites, in the structure's order.", "The formation energy is relative to ω-Zr (lower in r²SCAN than its usual form), ferromagnetic bcc Fe and α-Ga.", "Our list of phases has no other structure of this formula, so none was compared.", "r²SCAN puts the magnetic metals Cr, Fe and Co too low in energy beside many of their compounds, so one that has been made can seem unstable, most of all where that element is among its competing phases. In our tests, the formation energies of CoSb, Co₂P, Zr₂Co, HfCo₂, FeGe, FeSi and Cr₃Si lay about 0.1 to 0.2 eV per atom above measured ones, but those of Pt's alloys with Cr or Fe (CrPt₃, FePt, FePt₃ and Fe₃Pt) lay about as far below.", "r²SCAN can give a metal moments that are too large, or that the real one lacks, and can choose the wrong order."], "caution": "Some of these results are doubtful; see the notes after them.", "values": {"formation_energy_eV_per_atom": -0.199, "energy_above_hull_meV_per_atom": 51, "cohesive_energy_eV_per_atom": 3.82, "band_gap_eV": 0.0, "states_at_fermi_level_per_eV_per_atom": 0.43, "unenhanced_sommerfeld_coefficient_mJ_per_K2_per_mol_of_atoms": 1.01, "density_g_per_cm3": 7.78, "volume_Å3_per_atom": 14.32, "magnetic_order": "antiferromagnetic", "kind_of_order_is_decided_in_this_method": false, "net_moment_μB_per_formula_unit": 0.0, "dimensions_of_bonding": 3, "is_polar": false, "nearest_neighbours_Å": {"Fe–Ga": 2.51, "Zr–Ga": 2.9}, "neighbours": {"Zr": "12 Ga (4 at 2.90 and 8 at 3.14 Å) and 8 Fe at 3.29 Å", "Fe": "8 Ga (4 at 2.51 and 4 at 2.60 Å), 2 Fe at 2.52 Å and 2 Zr at 3.29 Å [icosahedron]", "Ga1": "4 Fe at 2.60 Å, 9 Ga (5 at 2.73 to 2.80 and 4 at 3.20 Å) and 1 Zr at 2.90 Å", "Ga2": "4 Fe at 2.51 Å, 6 Ga (2 at 2.64, 2 at 2.73 and 2 at 2.80 Å) and 2 Zr at 3.14 Å [distorted icosahedron]"}, "lowest_mixture_of_other_formulas": [{"formula": "ZrFe6Ga6", "space_group": "Immm", "share_of_atoms": 0.467, "formation_energy_eV_per_atom": -0.272, "structure_is_from": "the Materials Project"}, {"formula": "FeGa3", "space_group": "P4_2/mnm", "share_of_atoms": 0.369, "formation_energy_eV_per_atom": -0.103, "structure_is_from": "the Materials Project"}, {"formula": "ZrGa3", "space_group": "I4/mmm", "share_of_atoms": 0.164, "formation_energy_eV_per_atom": -0.521, "structure_is_from": "the Materials Project"}], "energy_above_that_mixture_meV_per_atom": 51}, "structure": {"cell": {"a": 8.588, "c": 5.048}, "sites": [["Zr", "2a", 0, 0, 0], ["Fe", "8f", 0.25, 0.25, 0.25], ["Ga", "8i", 0.3382, 0, 0], ["Ga", "8j", 0.2827, 0.5, 0]], "relaxed_in": "r²SCAN", "before_relaxation": {"source": "a guess, made by putting other elements into another crystal's structure, and relaxing or resizing it with learned potentials", "space_group": "I4/mmm", "cell": {"a": 8.621, "c": 5.031}, "sites": [["Zr", "2a", 0, 0, 0], ["Fe", "8f", 0.25, 0.25, 0.25], ["Ga", "8i", 0.3341, 0, 0], ["Ga", "8j", 0.282, 0.5, 0]]}}, "notes_on_the_results": {"notes": ["The relaxed crystal is itself among the listed phases, one built by analogy with a form of ZrFe₄Al₈.", "The magnetic order is undecided, since the lowest states are too close to rank with confidence.", "In its magnetic order, a distortion strains the crystal by up to 0.7% and shifts atoms by up to 0.04 Å, which is averaged out in the structure that is given."]}, "run_times": {"relaxation_and_ground_state": ["The learned potential PET-OMat, first guess at the structure, which DFT may not use (13 atoms): 7 s on 4 vCPUs (AMD EPYC).", "r²SCAN single point, 7 runs (13 atoms): from 6 s (45 k-points, spin-polarised) to 16 s (160 k-points, spin-polarised, light settings) on 4 vCPUs (AMD EPYC), summing to 84 s.", "r²SCAN single point, 12 runs (spin-polarised): from 8 s (13 atoms, 160 k-points, light settings) to 56 s (26 atoms, 250 k-points) on 16 vCPUs (AMD EPYC), summing to 4.3 min.", "r²SCAN relaxation, 3 runs (spin-polarised): from 18 s (13 atoms, 256 k-points, 5 steps) to 45 s (26 atoms, 90 k-points, 6 steps) on 16 vCPUs (AMD EPYC), summing to 1.7 min.", "r²SCAN single point (26 atoms, 80 k-points, spin-polarised, light settings): 22 s on 16 vCPUs (AMD EPYC).", "r²SCAN single point with band energies (26 atoms, 250 k-points, bands at 116 k-points, spin-polarised): 86 s on 16 vCPUs (AMD EPYC).", "Together these used 2.2 vCPU-hours."]}}